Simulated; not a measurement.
{"material": "amorphous Si₆₄H₃₆ at 2.053 g/cm³", "family": "covalent amorphous films", "design": {"base": "Si", "second": "H", "second_percent": 36, "third": null, "third_percent": 0, "fourth": null, "fourth_percent": 0, "packing": 96}, "nominal_atomic_percent": {"H": 36.0, "Si": 64.0}, "method": "One cell of this glass, which learned potentials quenched from the melt and DFT then relaxed. One cell's values scatter about the glass's. Springs hindered gas molecules from forming while it was hot, and where there is Si they also hinder any O from bonding to C or H. The density is an input. So fast a quench leaves far more dangling bonds than a real film has, and the composition may really crystallise or unmix. VASP then calculated the cells in r²SCAN+rVV10 at one k-point, without spin. A cell counts as relaxed if no force is over 0.15 eV/Å. A learned potential proposes how the ions follow a strain or a field, and directions in which it slides are pinned. That can leave one cell's modulus a fifth too high. The moduli are Voigt's averages, an upper bound. Neighbours are counted within 0.4 Å of the sum of their covalent radii but not across four-membered rings, and their means are over the atoms other than hydrogen. The mean bond length averages each kind of bond's median, and leaves out bonds to hydrogen. The formation energy is from the elements' crystals and molecules, whose runs had their own cutoff and k-meshes, with no correction. The electrons' responses are plain r²SCAN's. The spectrum is of independent electrons on a finer mesh, with the empty bands raised by HSE06's shift. The index is at 633 nm, from ε∞ in a finite field, with that spectrum's dispersion. A defect's absorption can pull a cell's index below √ε∞.", "check_against_measurements": {"summary": "Against measurements on deposited films, at their measured densities, this method's mean error, and its root-mean-square error in a change, were: Young's modulus 15% high and 31% (9 cases, and 4 with no value); index 31% high and 76% (10 cases, and 7 with no value); dielectric constant κ 4% low and 23% (13 cases, and 1 with no value). Over amorphous materials of all sorts, they were 1% high and 2% for 50 bond lengths, and 1% high and 13% for 53 coordination numbers. The index did no better than predicting no change. No formation energy or thermal conductivity was compared.", "properties": {"Young's modulus": {"bar": "missed, with an error in a change of 31%, against a bar of 22% and 143% for predicting no change", "least_change_taken_as_resolved": "37%"}, "dielectric constant κ": {"bar": "missed, with an error in a change of 23%, against a bar of 15% and 40% for predicting no change", "least_change_taken_as_resolved": "27%"}, "mean bond length": {"bar": "missed, with an error in a change of 2.7% among films, against a bar of 2% and 22% for predicting no change", "least_change_taken_as_resolved": "4%"}, "mean coordination number": {"bar": "missed, with an error in a change of 13% (15% among films), against a bar of 10% and 69% for predicting no change", "least_change_taken_as_resolved": "17%"}}, "failed": {"refractive index": "an error in a change of 76%, against a bar of 3.5% and 18% for predicting no change"}}, "atoms_in_the_cell": {"H": 48, "Si": 85}, "density_g_per_cm3": 2.053, "youngs_modulus_gpa": 66.282, "mean_coordination": 3.976, "mean_bond_length_angstrom": 2.328, "formation_energy_ev_per_atom": 0.207, "pressure_gpa": 4.125, "static_dielectric_constant": 10.475, "refractive_index": 3.435, "bulk_modulus_gpa": 54.356, "shear_modulus_gpa": 25.557, "electronic_dielectric_constant": 9.381, "hse06_gap_between_levels_at_gamma_ev": 0.962, "failures": [], "structure_from_the_learned_potential": {"cubic_cell_side_angstrom": 12.536, "positions_angstrom": {"H": [[11.682, 9.716, 8.467], [2.939, 9.013, 5.449], [12.064, 0.234, 1.039], [0.356, 8.034, 8.296], [0.654, 5.908, 9.378], [9.564, 7.585, 6.165], [0.661, 10.781, 8.225], [8.005, 6.236, 10.766], [3.774, 10.997, 2.585], [4.913, 11.481, 4.158], [7.743, 9.23, 7.035], [11.14, 12.024, 3.122], [11.784, 10.936, 11.664], [9.361, 9.708, 8.807], [0.168, 11.405, 4.407], [8.545, 7.538, 8.071], [3.201, 10.552, 10.465], [9.431, 10.223, 2.244], [5.331, 7.943, 6.585], [9.823, 9.489, 11.862], [9.9, 8.019, 9.978], [5.15, 9.012, 3.627], [2.628, 7.055, 7.969], [7.361, 9.052, 9.329], [0.279, 10.557, 1.614], [1.797, 10.773, 12.06], [1.068, 2.065, 1.389], [5.198, 8.771, 12.284], [6.854, 4.304, 8.98], [2.165, 7.331, 4.551], [7.145, 8.346, 11.063], [1.961, 7.264, 10.324], [4.147, 8.318, 2.003], [6.055, 7.26, 9.693], [1.68, 8.656, 1.34], [7.806, 10.152, 10.701], [6.696, 8.731, 1.624], [7.085, 10.426, 3.489], [0.184, 8.508, 11.606], [6.457, 9.373, 5.524], [1.27, 0.044, 2.686], [8.652, 9.506, 5.405], [1.866, 9.968, 3.324], [4.364, 8.439, 8.853], [11.809, 1.782, 3.006], [0.415, 9.687, 5.753], [9.761, 11.068, 4.099], [3.16, 8.758, 11.667]], "Si": [[12.09, 5.593, 10.328], [4.301, 11.914, 5.435], [9.681, 3.404, 7.832], [6.971, 12.445, 2.089], [1.583, 11.424, 7.259], [9.743, 8.763, 2.254], [9.814, 7.21, 8.741], [5.696, 12.266, 10.95], [7.06, 0.751, 4.238], [7.239, 5.387, 6.121], [6.548, 9.164, 4.069], [2.95, 4.363, 4.428], [7.489, 0.93, 10.103], [10.028, 5.052, 9.444], [10.88, 11.666, 10.735], [2.419, 2.815, 6.118], [3.646, 3.992, 12.409], [8.951, 1.989, 4.0], [7.19, 2.952, 11.311], [11.896, 7.301, 11.933], [9.722, 4.965, 1.126], [10.644, 0.854, 2.877], [11.329, 1.06, 6.238], [4.696, 5.861, 4.089], [6.282, 0.22, 6.37], [1.386, 6.051, 4.574], [1.603, 1.043, 10.434], [11.661, 8.969, 5.573], [5.57, 2.544, 4.4], [11.865, 1.144, 10.232], [11.608, 2.153, 8.213], [0.392, 5.82, 0.906], [3.489, 2.413, 3.292], [6.218, 6.132, 0.606], [5.157, 6.484, 6.303], [4.146, 11.288, 9.582], [3.666, 5.988, 8.087], [8.63, 3.063, 1.951], [7.322, 10.886, 11.888], [7.056, 9.884, 8.155], [8.96, 12.468, 11.735], [7.788, 7.264, 11.819], [2.82, 0.363, 8.588], [4.441, 2.323, 1.201], [4.933, 11.357, 1.726], [8.125, 7.555, 3.411], [9.812, 12.005, 7.058], [9.818, 10.408, 5.412], [2.535, 4.082, 8.811], [5.968, 9.615, 0.682], [7.727, 5.584, 2.22], [12.497, 5.626, 6.386], [4.372, 6.849, 1.96], [2.112, 12.218, 12.194], [2.601, 0.901, 4.799], [0.925, 0.586, 1.363], [11.767, 7.552, 7.446], [3.786, 2.357, 7.926], [9.776, 1.349, 0.809], [0.608, 12.419, 5.39], [10.539, 10.605, 8.75], [5.75, 2.407, 6.758], [2.083, 3.256, 10.943], [4.882, 6.423, 10.019], [5.578, 4.672, 11.401], [2.709, 5.986, 0.627], [0.904, 9.427, 2.337], [7.396, 3.716, 7.72], [10.22, 3.028, 5.568], [4.757, 9.654, 8.098], [10.857, 5.093, 4.804], [9.82, 8.163, 0.02], [6.622, 4.553, 4.002], [0.687, 3.68, 7.446], [0.169, 4.055, 11.961], [9.047, 6.53, 5.267], [10.98, 2.566, 11.82], [11.723, 8.223, 3.339], [3.093, 7.333, 11.278], [12.163, 5.965, 3.071], [7.704, 12.166, 8.089], [3.277, 10.095, 6.408], [9.239, 4.084, 11.449], [4.255, 0.291, 0.117], [6.765, 2.074, 0.992]]}}, "structure_relaxed_by_dft": {"cubic_cell_side_angstrom": 12.536, "positions_angstrom": {"H": [[11.682, 9.739, 8.459], [2.932, 8.97, 5.451], [12.072, 0.221, 1.068], [0.345, 8.042, 8.307], [0.651, 5.879, 9.366], [9.603, 7.56, 6.148], [0.665, 10.821, 8.258], [8.01, 6.234, 10.77], [3.708, 10.998, 2.596], [4.915, 11.375, 4.187], [7.767, 9.269, 7.048], [11.159, 12.024, 3.142], [11.799, 10.943, 11.707], [9.349, 9.729, 8.806], [0.163, 11.389, 4.365], [8.524, 7.573, 8.078], [3.175, 10.561, 10.445], [9.437, 10.236, 2.214], [5.361, 7.893, 6.609], [9.809, 9.491, 11.864], [9.926, 8.04, 9.99], [5.156, 8.985, 3.654], [2.628, 7.067, 7.925], [7.352, 9.086, 9.364], [0.299, 10.55, 1.609], [1.771, 10.719, 12.011], [1.119, 2.042, 1.366], [5.191, 8.838, 12.292], [6.864, 4.276, 8.963], [2.204, 7.308, 4.605], [7.137, 8.358, 11.073], [1.958, 7.264, 10.33], [4.158, 8.316, 2.04], [6.069, 7.269, 9.682], [1.698, 8.623, 1.355], [7.896, 10.133, 10.744], [6.697, 8.723, 1.674], [7.077, 10.446, 3.532], [0.171, 8.541, 11.637], [6.447, 9.394, 5.574], [1.34, 0.011, 2.667], [8.641, 9.492, 5.396], [1.896, 9.97, 3.343], [4.348, 8.437, 8.897], [11.868, 1.792, 3.007], [0.402, 9.705, 5.784], [9.806, 11.057, 4.108], [3.21, 8.765, 11.662]], "Si": [[12.087, 5.591, 10.329], [4.29, 11.858, 5.441], [9.706, 3.406, 7.824], [6.537, 0.239, 2.203], [1.572, 11.416, 7.245], [9.751, 8.773, 2.251], [9.798, 7.236, 8.747], [5.701, 12.233, 10.904], [7.15, 0.728, 4.32], [7.255, 5.357, 6.114], [6.547, 9.183, 4.117], [2.947, 4.333, 4.438], [7.476, 0.953, 10.108], [10.021, 5.074, 9.426], [10.864, 11.643, 10.779], [2.45, 2.786, 6.15], [3.63, 3.999, 12.384], [8.991, 2.01, 3.952], [7.195, 3.009, 11.239], [11.896, 7.311, 11.925], [9.744, 4.992, 1.136], [10.701, 0.861, 2.862], [11.361, 1.059, 6.224], [4.711, 5.819, 4.081], [6.234, 0.214, 6.398], [1.397, 6.042, 4.601], [1.58, 1.032, 10.404], [11.659, 8.96, 5.596], [5.59, 2.579, 4.368], [11.838, 1.126, 10.231], [11.606, 2.121, 8.214], [0.367, 5.82, 0.907], [3.5, 2.39, 3.28], [6.19, 6.138, 0.597], [5.166, 6.437, 6.297], [4.127, 11.282, 9.552], [3.662, 5.995, 8.075], [8.661, 3.078, 1.914], [7.314, 10.881, 11.873], [7.047, 9.897, 8.169], [8.943, 12.484, 11.771], [7.777, 7.263, 11.819], [2.817, 0.37, 8.559], [4.382, 2.274, 1.151], [4.821, 11.318, 1.673], [8.116, 7.584, 3.409], [9.819, 12.013, 7.053], [9.814, 10.388, 5.421], [2.536, 4.084, 8.812], [6.008, 9.617, 0.712], [7.737, 5.626, 2.182], [12.488, 5.607, 6.398], [4.355, 6.842, 1.965], [2.062, 12.169, 12.14], [2.637, 0.887, 4.805], [0.952, 0.56, 1.353], [11.761, 7.533, 7.455], [3.829, 2.363, 7.968], [9.815, 1.372, 0.808], [0.626, 12.396, 5.35], [10.536, 10.617, 8.763], [5.734, 2.424, 6.725], [2.06, 3.245, 10.942], [4.894, 6.427, 9.997], [5.56, 4.676, 11.38], [2.692, 5.995, 0.623], [0.933, 9.426, 2.348], [7.412, 3.676, 7.707], [10.228, 3.023, 5.555], [4.753, 9.624, 8.102], [10.865, 5.083, 4.784], [9.811, 8.153, 0.016], [6.677, 4.564, 3.962], [0.687, 3.663, 7.452], [0.161, 4.047, 11.967], [9.05, 6.517, 5.252], [10.965, 2.582, 11.79], [11.733, 8.233, 3.353], [3.114, 7.336, 11.264], [12.19, 5.965, 3.081], [7.707, 12.178, 8.083], [3.255, 10.045, 6.427], [9.24, 4.119, 11.44], [4.2, 0.251, 0.032], [6.745, 2.228, 0.945]]}}, "run_times": ["melt and quenches on learned NEPs in LAMMPS, and an anneal on PET-MAD-S 1.6, 6 runs (133 to 134 atoms): 6,898 to 7,056 s each on 4 vCPUs (AMD EPYC).", "r²SCAN+rVV10 relaxation in VASP, 6 runs (133 to 134 atoms): 238 to 687 s each on 16 vCPUs (AMD EPYC, Intel Xeon).", "r²SCAN response to a field in VASP, 4 runs (133 to 134 atoms): 935 to 1,169 s each on 16 vCPUs (AMD EPYC).", "r²SCAN+rVV10 force constants in VASP, 4 runs (133 to 134 atoms): 531 to 1,147 s each on 16 vCPUs (AMD EPYC).", "r²SCAN+rVV10 elastic constants in VASP, 6 runs (133 to 134 atoms): 482 to 741 s each on 16 vCPUs (AMD EPYC, Intel Xeon).", "HSE06 levels in VASP, 4 runs (133 to 134 atoms): 66 to 117 s each on 16 vCPUs (AMD EPYC).", "r²SCAN optical spectrum in VASP, 4 runs (133 to 134 atoms): 307 to 432 s each on 16 vCPUs (AMD EPYC, Intel Xeon)."]}